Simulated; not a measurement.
{"formula": "Ti3Nb3Sb2", "space_group": "R32", "property": "electric field gradients and quadrupole couplings", "method": {"name": "r²SCAN", "program": "dft", "known_error": "In our tests on 74 crystals, 83 quadrupole couplings of various elements lay typically 10% from the measured ones, and within 25% four times in five, though small ones can be far off."}, "notes": ["The gradients are for atoms at rest. Vzz is the tensor's principal value of largest size. A coupling is the size of eQVzz/h, for the isotope's tabulated quadrupole moment Q (Stone, IAEA, INDC(NDS)-0833, 2021).", "Spin–orbit coupling is left out, which can move the gradients at and beside Sb. In our tests it moved some heavy elements' by next to nothing, and Bi's in Bi₂Se₃ by over half."], "caution": "Some of these results are doubtful; see the notes after them.", "values": {"sites": {"Ti": {"Vzz_1e21_V_per_m2": -1.91, "asymmetry": 0.16, "isotope": "49Ti", "quadrupole_coupling_size_MHz": 11.4, "highest_NQR_line_MHz": 2.44}, "Nb": {"Vzz_1e21_V_per_m2": 5.37, "asymmetry": 0.17, "isotope": "93Nb", "quadrupole_coupling_size_MHz": 41.6, "highest_NQR_line_MHz": 6.91}, "Sb": {"Vzz_1e21_V_per_m2": 0.49, "asymmetry": 0.0, "Vzz_axis": "along c", "isotope": "121Sb", "quadrupole_coupling_size_MHz": 6.49, "highest_NQR_line_MHz": 1.95}}}, "structure": {"cell": {"a": 7.434, "c": 9.021}, "sites": [["Ti", "9d", 0.7401, 0, 0], ["Nb", "9e", 0.2463, 0, 0.5], ["Sb", "6c", 0, 0, 0.2431]], "relaxed_in": "r²SCAN", "starting_structure": "a calculated one from the Open Quantum Materials Database"}, "ground_state": {"method": "r²SCAN", "program": "dft", "energy_above_hull_meV_per_atom": 5, "magnetic_order": "none"}, "notes_on_the_results": {"notes": ["By Löwdin's projections, Sb's p orbital along the axis of Vzz holds 1.23 electrons, and the two across it 1.23 each on average. These counts move charge from anions to cations, so they compare only between sites with like neighbours, and to about 0.03 electron. In our tests an imbalance of under 0.2 electron followed the gradient poorly.", "At Ti and Nb, a coarser mesh of k-points may change the gradient by up to a quarter, or by 0.04 × 10²¹ V/m² where it is small."]}, "run_times": {"this_property": ["r²SCAN single point with electric field gradients (8 atoms, 2,916 k-points): 25 s on 16 vCPUs (AMD EPYC).", "r²SCAN single point with electric field gradients (8 atoms, 1,372 k-points): 43 s on 4 vCPUs (AMD EPYC).", "r²SCAN single point (8 atoms, 686 k-points): 43 s on 4 vCPUs (AMD EPYC).", "Together these used 12 vCPU-minutes."]}}